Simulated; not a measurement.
{"formula": "Y2ZnSe4", "space_group": "Fd-3m", "property": "point defect", "of": {"defect": "Se vacancy"}, "method": {"name": "HSE06 supercell at one k-point, with the atoms held where r²SCAN+rVV10 left them after a search in PBEsol, and corrected for its size", "program": "VASP 6.6.1, with our DFT code for the band gap and the permittivities, and pydefect 0.10.1 for the correction", "known_error": "Seven anion vacancies' levels were 0.5 eV from measured ones on average."}, "notes": ["Charges from +2 to 0 were calculated, in a supercell of 56 atoms whose images lie 11.4 Å apart. There, at one mean-value k-point, away from Γ, VASP relaxed seven defect structures with PBEsol, and then, with r²SCAN+rVV10, the best at each charge that the defect held. A relaxation stops, often at its first step in the second functional, once it is predicted to gain under 4 meV more in the first or 8 meV in the second, and that gain is counted. One that runs out of steps may have up to 50 meV left. The size correction (after Kumagai and Oba) uses a static permittivity of 14.6.", "A shallow level's depth isn't the hybrid's own, since the model takes its mass and permittivity from the study in r²SCAN.", "The remaining notes are on the crystal's structure and ground state.", "A real form can lie above another if it is made at high pressure or temperature. DFT can also misrank two forms, as r²SCAN puts rutile above anatase, and hcp Co above bcc."], "caution": "Some of these results are doubtful; see the notes after them.", "values": {"host_band_gap_eV": 1.06, "stable_charges": [2, 1, 0], "further_charges_may_be_stable": true, "transition_levels": [{"charges": "+2/+1", "above_valence_band_eV": 1.0, "below_conduction_band_eV": 0.06, "kind": "shallow donor"}, {"charges": "+1/0", "above_valence_band_eV": 1.04, "below_conduction_band_eV": 0.01, "kind": "shallow donor"}]}, "structure": {"origin_choice": 2, "cell": {"a": 11.412}, "sites": [["Y", "16c", 0, 0, 0], ["Zn", "8b", 0.375, 0.375, 0.375], ["Se", "32e", 0.2492, 0.2492, 0.2492]], "relaxed_in": "r²SCAN+rVV10", "starting_structure": "a calculated one from the Materials Project"}, "ground_state": {"method": "r²SCAN+rVV10", "program": "our DFT code", "energy_above_hull_meV_per_atom": 47, "magnetic_order": "none"}, "notes_on_the_results": {"notes": ["VASP then ran HSE06 on two of the defect's structures and on the perfect cell, with the atoms held. Those are the states that were stable in r²SCAN or might become so, and the hybrid hasn't tested any other charge. The valence-band top is the perfect cell's highest level, moved by r²SCAN's step from its k-point to the true top, and the gap of 1.1 eV is HSE06's by our DFT code.", "As the Fermi level rises through the gap, the defect's charge goes from +2 to +1, then 0. (+2/+1) is shallow: no deeper state of its electron was found, and a hydrogen-like model with a calculated band mass of 0.22 free-electron masses binds it by roughly 0.055 eV. (+1/0) is shallow: no deeper state of its electron was found, and a hydrogen-like model with a calculated band mass of 0.22 free-electron masses binds it by roughly 0.014 eV. No negative state was found to be stable in the gap.", "Counting from the valence-band top, the study from r²SCAN+rVV10's energies, in the same gap, has (+2/+1) shallow, about 0.055 eV from the conduction-band bottom by a hydrogen-like model; (+1/0) shallow, about 0.014 eV from the conduction-band bottom by a hydrogen-like model.", "At a charge of +2, its nearest Zn (at first 2.49 Å away) moves about 0.9 Å outwards, and its 3 nearest Y (at first 2.84 Å away) move about 0.35 Å outwards.", "In HSE06 some of the charge is in a band at a charge of +1, so that state is left out.", "No run was made at a negative charge, since the search stops where PBEsol shows no level of the defect's own for more electrons, so such a state isn't ruled out.", "These further numbers aren't settled. A state at a charge of +1 isn't counted, since some of the charge is in a band. If it is counted, then by HSE06's own states, at +2 and +1, (+2/+1) lies 0.37 eV inside the conduction band. The energy of so spread an electron depends on the cell. At its one k-point, the perfect crystal's lowest empty level lies 0.68 eV above the conduction-band bottom, and the electron gains up to 0.09 eV by exchange with itself.", "The remaining notes are on the crystal's structure and ground state.", "Another structure of this formula, one built by analogy with a form of Y₂ZnS₄, in space group Pnma, lies 24 meV per atom below the crystal.", "At its size, the gap in r²SCAN+rVV10 is typically 20 to 40% too narrow, by our tests, and can be under half the real one."]}, "run_times": {"this_property": ["Our DFT code, r²SCAN single point, 2 runs (14 atoms): 7 s (3×3×3 k-mesh) and 12 s (5×5×5 k-mesh) on 4 vCPUs (AMD EPYC).", "Our DFT code, r²SCAN single point with band energies, 2 runs (14 atoms, 4×4×4 k-mesh): 11 s (bands at 2 k-points) and 21 s (bands at 32 k-points) on 4 vCPUs (AMD EPYC).", "Our DFT code, HSE06 single point (14 atoms, 4×4×4 k-mesh): 40 s on 16 vCPUs (Intel Xeon).", "Our DFT code, r²SCAN single point with band energies (14 atoms, 4×4×4 k-mesh, bands at 4 k-points): 13 s on 4 vCPUs (Intel Xeon).", "Our DFT code, r²SCAN DFPT Γ-point phonons, permittivity and Born charges with their ground state (14 atoms, 5×5×5 k-mesh, 7×7×7 k-mesh for the density and further k-points of its own for the field's response): 74 s on 16 vCPUs (AMD EPYC).", "pydefect, finite-size charge corrections, 8 runs: 2 to 3 s each on 4 vCPUs, summing to 19 s.", "Its runs, timed or not, include those on the perfect crystal, and the semilocal search for the defect's structures."]}}